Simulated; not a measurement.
{"defect": "a vacancy of Si", "passivant": "3 H", "place": "2.2 Å into the 4H-SiC from interface 1, 4H-SiC(11-20) under nitrided SiO₂", "stack": "nitrided SiO₂ on 4H-SiC(11-20)", "series": ["H at one Si vacancy (at Si141, a vacancy of Si) in a stack of nitrided SiO₂ on 4H-SiC(11-20), by the number of passivating atoms"], "model": "The clean cell has 251 atoms and is 10.7 × 10.1 Å in the plane. It repeats 15 Å of 4H-SiC and 12 Å of amorphous SiO₂, with no vacuum. In the plane the 4H-SiC has r²SCAN's lattice constant (a = 3.078 Å). The film is one small, fully bonded network of about 2.3 g/cm³, which stands in for the glass. Each face has seven Si–O and one C–Si bonds to the film, with six threefold N atoms in place of C. The cell is one of 48 networks that were annealed by switching bonds under a model of springs, with four H atoms on chosen sorts of site. The learned potential PET-MAD relaxed the lowest, and r²SCAN chose among eight for a low energy, a clean gap, a small field in the channel and a usual density. The cell was aged until 47 anneals and pushes with PET-MAD proposed nothing that r²SCAN put 0.01 eV lower. r²SCAN then relaxed its atoms and its period. A real interface has many local structures, and this is only one.", "method": "Plane-wave PAW DFT in our DFT code, with waves that fade out about a cutoff of 510 eV and end at 561, the one k-point (¼, ¼, ¼) and 0.01 eV of Gaussian smearing. The meta-GGA r²SCAN and the screened hybrid HSE06 each relaxed all the atoms, at a fixed lattice. The learned potential PET-MAD, which knows no charge, relaxed 84 starts of the bare defect and 60 with the passivant, and proposed their forms. Rough neutral single points, and then the relaxed states' orbitals, suggested which charges could be stable with the Fermi level between about -1.6 and 4.7 eV on HSE06's scale below. No charge past ±4 was tried, nor past ±2 in a cell that differs from the clean one only by an O atom or an added H. This case is an exception, as its search went on to +5. r²SCAN relaxed the likeliest forms, and any that were built by rule, with the charge +4, +2, +1, 0, −1, −2, −3 or −4 when bare and +5, +4, +3, +2, +1, 0, −1, −2 or −3 with the passivant. In each charge that the bare defect or the passivated one held, it also relaxed any new form among the lowest two that another learned potential found from those forms and 32 or more distortions. For the bare and the passivated defect that search had two rounds, whose starts and forms are counted together, repeats included. The second had more and other distortions, and handed up to twice as many forms to r²SCAN. HSE06 relaxed the lowest of them, and further starts. Each charge's lowest state was then solved again with a free spin and a search for lower electronic states. A charge counts only if it stays at the defect, and its periodic images are removed by this study's own solution of Komsa and Pasquarello's model for layered dielectrics. The single points are only of the charges that HSE06 holds. So small a cell can't show a shallow level. A layer's band edges are calculated apart, in the same functional on a k-mesh, and lined up by the potential at its inner atoms. They are the bulk material's, and lack a thin layer's confinement, though a monolayer's are those of the lone sheet. A crystal's have r²SCAN's shift from spin–orbit coupling, which nothing else has, and a glass's lie in the tails of its bands. No energy has vibrations or temperature.", "known_errors": "Against 10 measured activation energies of H₂'s reaction with dangling bonds and of the H's loss, with zero-point terms, HSE06 was 0.35 eV off on average (16% of their size). That missed our marks, but beat predicting no change between like cases. The others' mean misses were: HISS 0.36 eV (17%), r²SCAN 0.39 eV (18%). At the Si and Ge of a channel, its barriers counted from H₂ in the gas were on average 0.33 eV too low (21%), and its energies to free an H atom 0.48 eV too high (18%). Some of the measured barriers count from H₂ dissolved in the oxide, which could move that first error by 0.1 eV (6%) either way. Those are all in Si, SiGe, SiC or SiO₂, and no other material's, passivant's or step's energy was checked. r²SCAN's anharmonic X–H stretches were on average 2.6% from 12 measured ones, some of them on free surfaces. That failed our check, as it did no better between like cases than predicting no change. Against 10 measured levels of dangling bonds at Si and SiC under SiO₂, HSE06 was 0.58 eV off on average (28% of the gap). That failed our check, as it did no better between like cases than predicting no change. On Si its +1/0 levels were on average 0.31 eV too low (28%), and its 0/−1 levels 0.13 eV too high (12%). On SiC those of a C adatom over a second-layer C, which may not be the measured centre, were 2.01 eV too high (62%). On the hollow site, which was tried afterwards, its +1/0 level was 0.43 eV too low (13%), and its 0/−1 level 0.92 eV too high (28%). Against 46 measured levels of main-group defects in bulk crystals, placed in the middle of such stacks' channels, HSE06 gave a value for 43, and was 0.13 eV off on average (7% of the gap). That missed our marks, but beat predicting no change between like cases. Against 24 measured levels of transition metals placed likewise, HSE06 was 0.18 eV off on average (13% of the gap). That passed our check. Against 9 measured levels in insulators, which are less surely assigned, HSE06 gave a value for 7, and was 0.54 eV off on average (8% of the insulator's calculated gap), mostly too low. That missed our marks, but beat predicting no change between like cases. Against 36 measured valence offsets at insulators, HSE06 was 0.73 eV off on average (36% of their size), mostly too low. That missed our marks, but beat predicting no change between like cases. HSE06's isotropic hyperfine couplings were a median of 22% from 9 measured ones. That missed our marks, but beat predicting no change between like cases. A 4×4 k-mesh moved r²SCAN's formation energies of seven defects by up to 0.03 eV (about 1%) in a stack on Si that is 12 Å wide, and a Si vacancy's by 0.18 eV (about 5%) in one of 11 Å. The search for forms had one round unless the method says two, and it can miss a lower one, above all in a glass. After one round, a harder search put some charge over 0.1 eV lower in r²SCAN in 18 of 70 random defects, by 0.55 eV on average (19% of those formation energies) and up to 1.3. After two, a third round did so in 8 of 50 others, by 0.47 eV on average (23% of those formation energies) and up to 1.0. A state with fewer than two unpaired electrons had our DFT code's light search for lower electronic states, and its standard one lowered none of 180 such states. In 139 defects, VASP's r²SCAN levels on the same structures differed by 0.02 eV on average (0.8% of the first layer's HSE06 gap). In 73 cases drawn at random, a wider search from another seed found a passivated form over 0.1 eV lower in r²SCAN for 21, by up to 3.44 eV (74% of its binding energy). In 69 cases, VASP's r²SCAN binding energy on the same structures differed by 0.03 eV on average (0.5%).", "notes": ["The lone interstitial: In HSE06's charge +1 it brings the new bond C82–H252. In HSE06's charge −1 it brings the new bonds Si69–H252, Si83–H252, Si95–H252 and Si101–H252.", "Bare: In r²SCAN charge −3 lies 0.59 eV lower, by its relaxation alone, once the defect has moved to a site nearby, which isn't counted here.", "Bare: In r²SCAN charge −4 lies 0.86 eV lower, by its relaxation alone, once the defect has moved to a site nearby, which isn't counted here.", "Bare: In HSE06's charge +2, +1 and 0 a neighbouring C has moved into the vacant site and left its own, which makes another defect. So a level between such a charge and another joins two different defects.", "Bare: In HSE06 these atoms have left their sites in the clean stack, by up to 3.1 Å: in charge +1 and 0, N152. The energies and levels of such a charge include that rearrangement.", "Bare: HSE06's charge −1 has opposed spins, and is a broken-symmetry state.", "With the passivant: In HSE06's charge +3 and +2 a neighbouring C has moved into the vacant site and left its own, which makes another defect. So a level between such a charge and another joins two different defects.", "With the passivant: In HSE06 these atoms have left their sites in the clean stack, by up to 3.1 Å: in charge +3 and +2, N152. The energies and levels of such a charge include that rearrangement.", "With the passivant: In charge +3 it lies 0.9 Å into the 4H-SiC from interface 1, 4H-SiC(11-20) under nitrided SiO₂.", "With the passivant: In charge +2 it lies 0.8 Å into the 4H-SiC from interface 1, 4H-SiC(11-20) under nitrided SiO₂.", "With the passivant: At a level outside the gap of 4H-SiC, one of the two charges would in time give its carrier to those bands. It stays at the defect here, since this thin cell's gap is wider or its own atoms hold it."], "conventions": "Edges, levels and orbitals count from each functional's own valence edge of 4H-SiC, where that layer comes nearest to the bare defect, though a lone interstitial inside that layer counts from the edge at its own place. A built-in field makes that edge vary with depth, which moves any energy that changes the charge. A binding energy is what it takes to remove the passivant, and a reaction energy is negative where passivation gives energy off. An energy at an edge or at mid-gap has the Fermi level there in 4H-SiC, and each defect in its lowest held charge. Atoms keep their numbers in the clean stack, added ones follow those, and z runs across the layers. Each near atom is at its periodic image nearest the defect, so a bond may cross the cell's edge. An IAO charge is an atom's charge in our DFT code's intrinsic atomic orbitals.", "band_edges_eV": {"HSE06": {"4H-SiC": {"valence": 0.0, "conduction": 3.13}, "amorphous SiO₂": {"valence": -2.53, "conduction": 4.94}}, "HISS": {"4H-SiC": {"valence": 0.0, "conduction": 3.67}, "amorphous SiO₂": {"valence": -2.92, "conduction": 5.62}}, "TASK": {"4H-SiC": {"valence": 0.0, "conduction": 2.96}, "amorphous SiO₂": {"valence": -2.37, "conduction": 6.13}}, "r²SCAN": {"4H-SiC": {"valence": 0.0, "conduction": 2.6}, "amorphous SiO₂": {"valence": -2.12, "conduction": 4.24}}, "G₀W₀ from HSE06, in the bulk crystal, on HSE06's scale, with no like correction to the defect's levels": {"known_error": "G₀W₀'s edges aren't shown to be better than the hybrids'. It has no vertex terms or vibrations, its gap of Si is 1.41 eV, or 26% over the 1.12 measured at room temperature, and a start from r²SCAN made seven crystals' gaps 6 to 15% narrower.", "4H-SiC": {"valence": -0.68, "conduction": 3.01}}}, "binding_energy_eV": {"against 3 free H atoms": {"with both in charge +2": {"HSE06": 8.22, "HISS": 8.59, "r²SCAN": 8.33}, "with both in charge +1": {"HSE06": 10.62, "HISS": 11.1, "r²SCAN": 10.61}, "with both in charge 0": {"HSE06": 11.85, "HISS": 12.32, "r²SCAN": 12.02}, "with both in charge −1": {"HSE06": 12.73, "HISS": 12.85, "r²SCAN": 12.49}, "at the valence edge": {"HSE06": 9.41, "HISS": 9.78, "r²SCAN": 9.97}, "at mid-gap": {"HSE06": 11.65, "HISS": 12.24, "r²SCAN": 12.01}, "at the conduction edge": {"HSE06": 11.6, "HISS": 11.61, "r²SCAN": 11.65}}, "against 3 separate atoms of interstitial H, as found at one place 6.8 Å into the 4H-SiC": {"at the valence edge, where HSE06 gives that the charge +1": {"HSE06": 4.48, "r²SCAN": 6.14}, "at mid-gap, where HSE06 gives that the charge +1": {"HSE06": 11.42, "r²SCAN": 12.08}, "at the conduction edge, where HSE06 gives that the charge −1": {"HSE06": 8.08, "r²SCAN": 8.31}}}, "reaction_energy_at_mid-gap_eV": {"exchanging atoms with H₂ molecules": {"HSE06": -4.86, "HISS": -5.46, "r²SCAN": -5.01}}, "effect on the gap of 4H-SiC": {"bare, it has a deep level in the gap; with the passivant, it has a deep level in the gap": ["HSE06", "HISS", "TASK", "r²SCAN"]}, "lowest_held_charges_as_the_Fermi_level_rises_through_that_gap": {"bare": {"HSE06": ["+2", "+1", "0", "−2", "−3"], "HISS": ["+2", "+1", "0", "−1", "−2", "−3"], "TASK": ["+2", "+1", "0", "−1", "−2", "−3"], "r²SCAN": ["+2", "+1", "0", "−1", "−2", "−3"]}, "passivated": {"HSE06": ["+1", "0", "−1"], "HISS": ["+1", "0", "−1"], "TASK": ["0", "−1"], "r²SCAN": ["0", "−1"]}}, "charge_transition_levels_eV": {"bare": {"+2/+1": {"HSE06": 1.22, "HISS": 1.32, "TASK": 0.6, "r²SCAN": 0.68}, "+1/0": {"HSE06": 1.76, "HISS": 1.91, "TASK": 1.4, "r²SCAN": 1.37}, "0/−1, which are never the lowest together in HSE06": {"HSE06": 2.48, "HISS": 2.56, "TASK": 1.65, "r²SCAN": 1.71}, "0/−2": {"HSE06": 2.34, "HISS": 2.66, "TASK": 1.73, "r²SCAN": 1.75}, "−1/−2, which are never the lowest together in HSE06": {"HSE06": 2.21, "HISS": 2.76, "TASK": 1.8, "r²SCAN": 1.79}, "−2/−3": {"HSE06": 2.94, "HISS": 3.35, "TASK": 2.59, "r²SCAN": 2.58}}, "passivated": {"+3/+2, which are never the lowest together in HSE06": {"HSE06": 0.51, "HISS": 0.59, "TASK": 0.16, "r²SCAN": 0.15}, "+3/+1": {"HSE06": -0.34, "HISS": -0.3, "TASK": -0.95, "r²SCAN": -0.72}, "+2/+1, which are never the lowest together in HSE06": {"HSE06": -1.18, "HISS": -1.19, "TASK": -2.06, "r²SCAN": -1.6}, "+1/0": {"HSE06": 0.54, "HISS": 0.69, "TASK": -0.11, "r²SCAN": -0.05}, "0/−1": {"HSE06": 1.6, "HISS": 2.03, "TASK": 1.24, "r²SCAN": 1.24}}}, "agreement_of_the_functionals": {"spread_of_the_binding_energy_at_mid-gap": "0.59 eV, or 5% of HSE06's binding energy", "all_give_the_reaction_with_the_elements_one_sign": true}, "bare_at_mid-gap_in_HSE06": [{"charge": "+1", "net_spin_moment_mu_B": 1, "atoms": [{"atom": "N152", "bonds_angstrom": {"Si119": 1.784, "Si127": 1.785, "Si109": 1.792}, "bond_angles_degrees": [114.3, 114.8, 115.0], "iao_charge": -1.02, "iao_charge_in_the_clean_stack": -1.08}, {"atom": "C132", "bonds_angstrom": {"C120": 1.417, "Si153": 1.952, "Si121": 1.97, "Si131": 2.004}, "bond_angles_degrees": [103.4, 104.5, 105.0, 105.6, 109.3, 127.3], "iao_charge": -0.73, "iao_charge_in_the_clean_stack": -1.1}, {"atom": "C120", "bonds_angstrom": {"C132": 1.417, "C142": 1.424}, "bond_angles_degrees": [139.7], "iao_charge": 0.12, "iao_charge_in_the_clean_stack": -1.08}, {"atom": "C142", "bonds_angstrom": {"C120": 1.424, "Si123": 1.943, "Si155": 1.945, "Si143": 1.975}, "bond_angles_degrees": [102.2, 104.3, 106.5, 107.5, 110.9, 123.2], "iao_charge": -0.73, "iao_charge_in_the_clean_stack": -1.09}, {"atom": "Si109", "bonds_angstrom": {"N152": 1.792, "C88": 1.866, "C100": 1.879, "C110": 1.894}, "bond_angles_degrees": [104.6, 106.6, 110.0, 110.4, 112.4, 112.9], "iao_charge": 1.16, "iao_charge_in_the_clean_stack": 1.07}, {"atom": "Si119", "bonds_angstrom": {"N152": 1.784, "C106": 1.872, "C126": 1.878, "C138": 1.904}, "bond_angles_degrees": [106.5, 107.4, 108.6, 109.6, 111.1, 113.5], "iao_charge": 1.15, "iao_charge_in_the_clean_stack": 1.04}, {"atom": "Si127", "bonds_angstrom": {"N152": 1.785, "C108": 1.859, "C140": 1.89, "C128": 1.89}, "bond_angles_degrees": [105.5, 108.2, 108.9, 110.1, 111.0, 113.1], "iao_charge": 1.17, "iao_charge_in_the_clean_stack": 1.06}, {"atom": "Si151", "bonds_angstrom": {"O243": 1.619, "C158": 1.896, "C138": 1.935, "Si159": 2.619}, "bond_angles_degrees": [83.0, 103.0, 109.3, 110.7, 119.7, 128.2], "iao_charge": 1.01, "iao_charge_in_the_clean_stack": 1.38}], "distances_across_the_defect_angstrom": {"C132–C120": 1.42, "C120–C142": 1.42, "N152–C120": 2.63, "C132–C142": 2.67, "N152–C132": 3.21, "N152–C142": 3.22}, "new_bonds_angstrom": {"Si109–N152": 1.79, "Si119–N152": 1.78, "C120–C132": 1.42, "C120–C142": 1.42, "Si127–N152": 1.78, "Si151–Si159": 2.62}, "broken_bonds_angstrom": {"Si109–C120": 3.26, "Si119–C120": 3.61, "C120–Si127": 3.62, "Si151–N152": 3.6, "N152–Si159": 3.62}, "largest_move_of_a_host_atom_angstrom": {"within 5 Å": 3.02, "beyond": 0.11}, "hirshfeld_spins": {"C120": 0.52}, "hyperfine_couplings_MHz": [{"atom": "C120", "isotope": "C-13", "isotropic": 275.2, "principal_values": [208.5, 216.9, 400.1]}, {"atom": "Si143", "isotope": "Si-29", "isotropic": -67.5, "principal_values": [-77.7, -62.6, -62.1]}, {"atom": "Si121", "isotope": "Si-29", "isotropic": -62.3, "principal_values": [-77.1, -55.2, -54.7]}, {"atom": "Si123", "isotope": "Si-29", "isotropic": -51.0, "principal_values": [-63.8, -44.9, -44.3]}], "localised_orbitals": [{"eV": 0.12, "spin": "up", "filling": 1.0, "share_on_the_near_atoms": 0.74, "largest_shares": {"C120": 0.29, "C132": 0.09, "C142": 0.08, "Si151": 0.05}}, {"eV": 2.1, "spin": "up", "filling": 0.0, "share_on_the_near_atoms": 0.8, "largest_shares": {"C120": 0.39, "C132": 0.07, "C142": 0.07}}, {"eV": 2.36, "spin": "down", "filling": 0.0, "share_on_the_near_atoms": 0.8, "largest_shares": {"C120": 0.41, "C132": 0.07, "C142": 0.07}}, {"eV": 2.46, "spin": "down", "filling": 0.0, "share_on_the_near_atoms": 0.79, "largest_shares": {"C120": 0.39, "C132": 0.07, "C142": 0.06}}], "included_correction_for_periodic_images_eV": 0.08}], "passivated_in_HSE06": [{"charge": "+3", "net_spin_moment_mu_B": 0, "atoms": [{"atom": "H252", "bonds_angstrom": {"C120": 1.084}, "iao_charge": 0.16}, {"atom": "H253", "bonds_angstrom": {"N160": 1.027}, "iao_charge": 0.33}, {"atom": "H254", "bonds_angstrom": {"N156": 1.027}, "iao_charge": 0.33}, {"atom": "N152", "bonds_angstrom": {"Si127": 1.791, "Si119": 1.793, "Si109": 1.822}, "bond_angles_degrees": [112.9, 113.2, 114.0], "iao_charge": -0.99, "iao_charge_in_the_clean_stack": -1.08}, {"atom": "C132", "bonds_angstrom": {"C120": 1.452, "Si121": 1.943, "Si153": 1.945, "Si131": 1.985}, "bond_angles_degrees": [104.4, 104.7, 105.4, 106.5, 112.6, 122.0], "iao_charge": -0.75, "iao_charge_in_the_clean_stack": -1.1}, {"atom": "C120", "bonds_angstrom": {"H252": 1.084, "C132": 1.452, "C142": 1.494}, "bond_angles_degrees": [112.9, 114.3, 131.0], "iao_charge": 0.06, "iao_charge_in_the_clean_stack": -1.08}, {"atom": "C142", "bonds_angstrom": {"C120": 1.494, "Si155": 1.884, "Si123": 1.93, "Si143": 1.951}, "bond_angles_degrees": [104.4, 105.3, 105.6, 106.2, 113.4, 120.5], "iao_charge": -0.76, "iao_charge_in_the_clean_stack": -1.09}, {"atom": "Si109", "bonds_angstrom": {"N152": 1.822, "C88": 1.852, "C100": 1.875, "C110": 1.892}, "bond_angles_degrees": [105.4, 107.1, 110.6, 111.1, 111.3, 111.4], "iao_charge": 1.16, "iao_charge_in_the_clean_stack": 1.07}], "distances_across_the_defect_angstrom": {"C132–C120": 1.45, "C120–C142": 1.49, "N152–C120": 2.51, "C132–C142": 2.68, "N152–C142": 3.16, "N152–C132": 3.17}, "new_bonds_angstrom": {"Si109–N152": 1.82, "Si119–N152": 1.79, "C120–C132": 1.45, "C120–C142": 1.49, "C120–H252": 1.08, "Si127–N152": 1.79, "Si151–Si159": 2.6, "N156–H254": 1.03, "N160–H253": 1.03}, "broken_bonds_angstrom": {"Si109–C120": 3.26, "Si119–C120": 3.52, "C120–Si127": 3.55, "Si151–N152": 3.66, "N152–Si159": 3.61}, "largest_move_of_a_host_atom_angstrom": {"within 5 Å": 2.98, "beyond": 0.13}, "localised_orbitals": [{"eV": 0.85, "spin": "both", "filling": 0.0, "share_on_the_near_atoms": 0.73, "largest_shares": {"C120": 0.37, "C132": 0.08, "N152": 0.06, "C142": 0.06}}, {"eV": 2.07, "spin": "both", "filling": 0.0, "share_on_the_near_atoms": 0.61, "largest_shares": {"Si159": 0.18, "Si151": 0.13, "N160": 0.07, "H252": 0.06}}], "included_correction_for_periodic_images_eV": 0.76}, {"charge": "+2", "net_spin_moment_mu_B": 1, "atoms": [{"atom": "H252", "bonds_angstrom": {"C120": 1.079}, "iao_charge": 0.14}, {"atom": "H253", "bonds_angstrom": {"N160": 1.026}, "iao_charge": 0.33}, {"atom": "H254", "bonds_angstrom": {"N156": 1.024}, "iao_charge": 0.33}, {"atom": "N152", "bonds_angstrom": {"Si119": 1.759, "Si127": 1.761, "Si109": 1.793}, "bond_angles_degrees": [115.0, 115.2, 115.6], "iao_charge": -1.04, "iao_charge_in_the_clean_stack": -1.08}, {"atom": "C132", "bonds_angstrom": {"C120": 1.511, "Si153": 1.879, "Si121": 1.91, "Si131": 1.951}, "bond_angles_degrees": [99.8, 103.6, 106.5, 108.5, 114.3, 123.2], "iao_charge": -0.79, "iao_charge_in_the_clean_stack": -1.1}, {"atom": "C120", "bonds_angstrom": {"H252": 1.079, "C132": 1.511, "C142": 1.522}, "bond_angles_degrees": [113.4, 114.2, 131.2], "iao_charge": -0.19, "iao_charge_in_the_clean_stack": -1.08}, {"atom": "C142", "bonds_angstrom": {"C120": 1.522, "Si155": 1.847, "Si123": 1.881, "Si143": 1.911}, "bond_angles_degrees": [97.2, 106.6, 106.8, 108.0, 116.6, 120.2], "iao_charge": -0.78, "iao_charge_in_the_clean_stack": -1.09}, {"atom": "Si109", "bonds_angstrom": {"N152": 1.793, "C88": 1.864, "C100": 1.876, "C110": 1.895}, "bond_angles_degrees": [103.5, 106.6, 109.8, 110.7, 113.0, 113.3], "iao_charge": 1.17, "iao_charge_in_the_clean_stack": 1.07}], "distances_across_the_defect_angstrom": {"C132–C120": 1.51, "C120–C142": 1.52, "C132–C142": 2.76, "N152–C120": 2.8, "N152–C142": 3.3, "N152–C132": 3.32}, "new_bonds_angstrom": {"Si109–N152": 1.79, "Si119–N152": 1.76, "C120–C132": 1.51, "C120–C142": 1.52, "C120–H252": 1.08, "Si127–N152": 1.76, "Si151–Si159": 2.57, "N156–H254": 1.02, "N160–H253": 1.03}, "broken_bonds_angstrom": {"Si109–C120": 3.46, "Si119–C120": 3.7, "C120–Si127": 3.71, "Si151–N152": 3.67, "N152–Si159": 3.62}, "largest_move_of_a_host_atom_angstrom": {"within 5 Å": 3.05, "beyond": 0.13}, "hirshfeld_spins": {"C120": 0.5}, "hyperfine_couplings_MHz": [{"atom": "C120", "isotope": "C-13", "isotropic": 98.1, "principal_values": [30.9, 32.1, 231.4]}, {"atom": "Si155", "isotope": "Si-29", "isotropic": -132.3, "principal_values": [-146.0, -126.7, -124.2]}, {"atom": "Si153", "isotope": "Si-29", "isotropic": -116.3, "principal_values": [-124.4, -113.0, -111.5]}, {"atom": "H252", "isotope": "H-1", "isotropic": -55.7, "principal_values": [-88.9, -52.9, -25.3]}], "localised_orbitals": [{"eV": 0.08, "spin": "up", "filling": 1.0, "share_on_the_near_atoms": 0.75, "largest_shares": {"C120": 0.37, "C132": 0.09, "C142": 0.07, "H252": 0.07}}, {"eV": 2.31, "spin": "down", "filling": 0.0, "share_on_the_near_atoms": 0.64, "largest_shares": {"C120": 0.28, "Si155": 0.07, "H252": 0.07, "C142": 0.05}}], "included_correction_for_periodic_images_eV": 0.39}, {"charge": "+1", "net_spin_moment_mu_B": 0, "atoms": [{"atom": "H252", "bonds_angstrom": {"N152": 1.011}, "iao_charge": 0.3}, {"atom": "H253", "bonds_angstrom": {"C120": 1.086}, "iao_charge": 0.18}, {"atom": "H254", "bonds_angstrom": {"C142": 1.09}, "iao_charge": 0.18}, {"atom": "N152", "bonds_angstrom": {"H252": 1.011, "Si159": 1.731, "Si151": 1.746}, "bond_angles_degrees": [114.7, 114.9, 120.9], "iao_charge": -1.03, "iao_charge_in_the_clean_stack": -1.08}, {"atom": "C132", "bonds_angstrom": {"N146": 1.708, "Si153": 1.803, "Si131": 1.895, "Si121": 1.923}, "bond_angles_degrees": [61.5, 105.6, 106.5, 111.6, 122.2, 126.2], "iao_charge": -0.74, "iao_charge_in_the_clean_stack": -1.1}, {"atom": "C120", "bonds_angstrom": {"H253": 1.086, "Si119": 1.867, "Si127": 1.87, "Si109": 1.871}, "bond_angles_degrees": [104.2, 107.2, 109.2, 111.3, 111.8, 112.7], "iao_charge": -0.99, "iao_charge_in_the_clean_stack": -1.08}, {"atom": "C142", "bonds_angstrom": {"H254": 1.09, "Si155": 1.836, "Si123": 1.866, "Si143": 1.871}, "bond_angles_degrees": [102.9, 108.8, 109.2, 110.0, 111.1, 114.3], "iao_charge": -1.02, "iao_charge_in_the_clean_stack": -1.09}], "distances_across_the_defect_angstrom": {"N152–C120": 3.18, "C120–C142": 3.3, "N152–C142": 3.36, "C132–C142": 3.7, "C132–C120": 3.8, "N152–C132": 3.85}, "new_bonds_angstrom": {"C120–H253": 1.09, "C132–N146": 1.71, "C142–H254": 1.09, "N152–H252": 1.01}, "largest_move_of_a_host_atom_angstrom": {"within 5 Å": 0.7, "beyond": 0.18}, "included_correction_for_periodic_images_eV": 0.08}, {"charge": "0", "net_spin_moment_mu_B": 1, "atoms": [{"atom": "H252", "bonds_angstrom": {"N152": 1.01}, "iao_charge": 0.3}, {"atom": "H253", "bonds_angstrom": {"C132": 1.088}, "iao_charge": 0.18}, {"atom": "H254", "bonds_angstrom": {"C142": 1.086}, "iao_charge": 0.19}, {"atom": "N152", "bonds_angstrom": {"H252": 1.01, "Si159": 1.731, "Si151": 1.744}, "bond_angles_degrees": [115.7, 117.1, 121.1], "iao_charge": -1.02, "iao_charge_in_the_clean_stack": -1.08}, {"atom": "C132", "bonds_angstrom": {"H253": 1.088, "Si153": 1.852, "Si131": 1.859, "Si121": 1.89}, "bond_angles_degrees": [102.6, 107.7, 108.2, 110.8, 112.5, 114.9], "iao_charge": -1.03, "iao_charge_in_the_clean_stack": -1.1}, {"atom": "C120", "bonds_angstrom": {"Si127": 1.849, "Si109": 1.849, "Si119": 1.854}, "bond_angles_degrees": [114.7, 115.8, 115.9], "iao_charge": -0.84, "iao_charge_in_the_clean_stack": -1.08}, {"atom": "C142", "bonds_angstrom": {"H254": 1.086, "Si155": 1.844, "Si143": 1.855, "Si123": 1.857}, "bond_angles_degrees": [105.3, 106.1, 107.2, 109.0, 112.6, 116.1], "iao_charge": -1.03, "iao_charge_in_the_clean_stack": -1.09}], "distances_across_the_defect_angstrom": {"N152–C120": 3.25, "C132–C142": 3.3, "C132–C120": 3.33, "N152–C132": 3.35, "N152–C142": 3.38, "C120–C142": 3.38}, "new_bonds_angstrom": {"C132–H253": 1.09, "C142–H254": 1.09, "N152–H252": 1.01}, "largest_move_of_a_host_atom_angstrom": {"within 5 Å": 0.27, "beyond": 0.07}, "hirshfeld_spins": {"C120": 0.58}, "hyperfine_couplings_MHz": [{"atom": "C120", "isotope": "C-13", "isotropic": 91.4, "principal_values": [26.9, 27.0, 220.5]}, {"atom": "Si127", "isotope": "Si-29", "isotropic": 34.1, "principal_values": [33.0, 33.5, 35.7]}, {"atom": "Si119", "isotope": "Si-29", "isotropic": 32.9, "principal_values": [30.6, 32.5, 35.5]}, {"atom": "Si109", "isotope": "Si-29", "isotropic": 33.3, "principal_values": [32.4, 32.5, 35.0]}], "localised_orbitals": [{"eV": 2.17, "spin": "down", "filling": 0.0, "share_on_the_near_atoms": 0.76, "largest_shares": {"C120": 0.51}}], "included_correction_for_periodic_images_eV": 0.0, "near_atoms_angstrom": {"H254": [0.08, 0.89, -0.44], "H253": [-0.69, -0.52, -0.55], "H252": [0.5, -0.28, 1.47], "N152": [1.25, -0.8, 1.03], "C132": [-1.75, -0.76, -0.48], "C142": [0.1, 1.97, -0.53], "C120": [1.09, -0.79, -2.22], "Si153": [-2.62, -0.06, 1.0], "Si155": [-0.86, 2.62, 0.91], "Si151": [1.06, -2.53, 1.02], "Si159": [2.81, -0.07, 1.0], "O198": [0.11, 2.18, 2.12], "Si143": [1.89, 2.44, -0.45], "O222": [-1.99, -0.54, 2.42], "Si131": [-1.74, -2.62, -0.48], "C138": [0.07, -3.2, -0.45], "Si121": [-2.59, -0.09, -2.03], "Si123": [-0.81, 2.47, -2.07], "N160": [2.83, 1.7, 0.89], "Si127": [2.78, -0.07, -2.03], "Si119": [0.95, -2.63, -2.03], "Si109": [0.07, -0.07, -3.59], "O243": [0.23, -3.01, 2.33]}}, {"charge": "−1", "net_spin_moment_mu_B": 0, "atoms": [{"atom": "H252", "bonds_angstrom": {"N152": 1.01}, "iao_charge": 0.31}, {"atom": "H253", "bonds_angstrom": {"C132": 1.087}, "iao_charge": 0.19}, {"atom": "H254", "bonds_angstrom": {"C120": 1.089}, "iao_charge": 0.2}, {"atom": "N152", "bonds_angstrom": {"H252": 1.01, "Si159": 1.725, "Si151": 1.731}, "bond_angles_degrees": [116.0, 121.0, 122.4], "iao_charge": -1.02, "iao_charge_in_the_clean_stack": -1.08}, {"atom": "C132", "bonds_angstrom": {"H253": 1.087, "Si153": 1.844, "Si131": 1.862, "Si121": 1.884}, "bond_angles_degrees": [103.8, 107.2, 108.8, 110.8, 112.2, 113.5], "iao_charge": -1.03, "iao_charge_in_the_clean_stack": -1.1}, {"atom": "C120", "bonds_angstrom": {"H254": 1.089, "Si109": 1.858, "Si127": 1.858, "Si119": 1.87}, "bond_angles_degrees": [100.6, 105.2, 111.5, 112.3, 112.8, 113.5], "iao_charge": -1.0, "iao_charge_in_the_clean_stack": -1.08}, {"atom": "C142", "bonds_angstrom": {"Si155": 1.783, "Si123": 1.795, "Si143": 1.797}, "bond_angles_degrees": [106.8, 112.3, 115.3], "iao_charge": -1.26, "iao_charge_in_the_clean_stack": -1.09}], "distances_across_the_defect_angstrom": {"N152–C120": 3.22, "C132–C142": 3.26, "C120–C142": 3.27, "C132–C120": 3.3, "N152–C142": 3.39, "N152–C132": 3.4}, "new_bonds_angstrom": {"C120–H254": 1.09, "C132–H253": 1.09, "N152–H252": 1.01}, "largest_move_of_a_host_atom_angstrom": {"within 5 Å": 0.31, "beyond": 0.08}, "localised_orbitals": [{"eV": 1.09, "spin": "both", "filling": 1.0, "share_on_the_near_atoms": 0.73, "largest_shares": {"C142": 0.48}}], "included_correction_for_periodic_images_eV": 0.08}], "hydrogen's_vibrations_in_r²SCAN": {"charge": "0", "stretches_with_only_that_bond's_atoms_moving_per_cm": [{"bond": "N152–H252", "length_angstrom": 1.012, "with_H": {"harmonic": 3545, "anharmonic_fundamental": 3400}, "with_D": {"harmonic": 2590, "anharmonic_fundamental": 2512}}, {"bond": "C142–H254", "length_angstrom": 1.086, "with_H": {"harmonic": 3130, "anharmonic_fundamental": 3009}, "with_D": {"harmonic": 2298, "anharmonic_fundamental": 2233}}], "harmonic_modes_of_its_H_with_all_other_atoms_held_per_cm": [449, 812, 868, 915, 1024, 1054, 2983, 3041, 3429], "their_zero_point_energy_eV": {"H": 0.903, "D": 0.639}}, "higher_forms_with_the_passivant": {"charge +3": {"r²SCAN": [{"eV_higher": 1.51, "net_spin_moment_mu_B": 0, "new_bonds_angstrom": {"Si109–N152": 1.82, "Si119–N152": 1.8, "C120–C132": 1.46, "C120–C142": 1.5, "C120–H252": 1.08, "Si127–N152": 1.79, "Si151–Si159": 2.61, "N160–H253": 1.02, "O198–H254": 0.99}, "broken_bonds_angstrom": {"Si109–C120": 3.29, "Si119–C120": 3.54, "C120–Si127": 3.57, "Si151–N152": 3.68, "N152–Si159": 3.62}}, {"eV_higher": 2.25, "net_spin_moment_mu_B": 0, "new_bonds_angstrom": {"N152–H253": 1.02, "N160–H252": 1.03, "O222–H254": 1.0}}, {"eV_higher": 2.88, "net_spin_moment_mu_B": 2, "new_bonds_angstrom": {"Si109–N152": 1.9, "Si119–N152": 1.86, "C120–C132": 1.48, "C120–C142": 1.49, "Si127–N152": 1.85, "Si151–Si159": 2.58, "N152–H252": 1.07, "N160–H253": 1.03, "O198–H254": 0.99}, "broken_bonds_angstrom": {"Si109–C120": 3.44, "Si119–C120": 3.74, "C120–Si127": 3.73, "Si151–N152": 3.64, "N152–Si159": 3.58}}, {"eV_higher": 4.47, "net_spin_moment_mu_B": 2, "new_bonds_angstrom": {"Si109–N152": 1.8, "Si119–N152": 1.76, "C120–C132": 1.49, "C120–C142": 1.49, "Si127–N152": 1.76, "Si151–Si159": 2.55, "N160–H252": 1.02, "O198–H253": 0.99, "O222–H254": 1.01}, "broken_bonds_angstrom": {"Si109–C120": 3.39, "Si119–C120": 3.67, "C120–Si127": 3.66, "Si151–N152": 3.63, "N152–Si159": 3.59}}, {"eV_higher": 4.51, "net_spin_moment_mu_B": 2, "new_bonds_angstrom": {"Si109–N152": 1.8, "Si119–N152": 1.76, "C120–C132": 1.49, "C120–C142": 1.48, "Si127–N152": 1.76, "Si151–Si159": 2.55, "N160–H252": 1.03, "O222–H253": 0.99, "O243–H254": 1.01}, "broken_bonds_angstrom": {"Si109–C120": 3.35, "Si119–C120": 3.66, "C120–Si127": 3.63, "Si151–N152": 3.54, "N152–Si159": 3.63}}]}, "charge +2": {"r²SCAN": [{"eV_higher": 1.48, "net_spin_moment_mu_B": 1, "new_bonds_angstrom": {"N152–H253": 1.02, "N160–H252": 1.03, "O222–H254": 1.0}}, {"eV_higher": 1.57, "net_spin_moment_mu_B": 1, "new_bonds_angstrom": {"Si109–N152": 1.79, "Si119–N152": 1.76, "C120–C132": 1.52, "C120–C142": 1.53, "C120–H252": 1.08, "Si127–N152": 1.76, "Si151–Si159": 2.57, "N160–H253": 1.02, "O198–H254": 0.99}, "broken_bonds_angstrom": {"Si109–C120": 3.48, "Si119–C120": 3.72, "C120–Si127": 3.71, "Si151–N152": 3.68, "N152–Si159": 3.63}}, {"eV_higher": 2.05, "net_spin_moment_mu_B": 1, "new_bonds_angstrom": {"N152–H252": 1.02, "N160–H253": 1.03, "O198–H254": 0.99}}]}, "charge +1": {"r²SCAN": [{"eV_higher": 0.33, "net_spin_moment_mu_B": 0, "new_bonds_angstrom": {"C132–H253": 1.09, "C142–H254": 1.09, "N152–H252": 1.01}}, {"eV_higher": 0.54, "net_spin_moment_mu_B": 0, "new_bonds_angstrom": {"C120–H254": 1.09, "C132–H253": 1.09, "N152–H252": 1.01}}, {"eV_higher": 2.47, "net_spin_moment_mu_B": 0, "new_bonds_angstrom": {"Si109–N152": 1.78, "Si119–N152": 1.76, "C120–C132": 1.57, "C120–C142": 1.64, "C120–Si155": 1.86, "C120–H252": 1.08, "Si127–N152": 1.76, "Si151–Si159": 2.57, "N156–H254": 1.02, "N160–H253": 1.03}, "broken_bonds_angstrom": {"Si109–C120": 3.68, "Si119–C120": 3.83, "C120–Si127": 3.87, "Si151–N152": 3.68, "N152–Si159": 3.65, "Si155–N156": 2.75}}, {"eV_higher": 3.54, "net_spin_moment_mu_B": 2, "new_bonds_angstrom": {"N152–H252": 1.02, "N160–H253": 1.02, "O198–H254": 0.99}}, {"eV_higher": 3.79, "net_spin_moment_mu_B": 0, "new_bonds_angstrom": {"N152–H253": 1.02, "N160–H252": 1.03, "O222–H254": 1.0}}, {"eV_higher": 6.38, "net_spin_moment_mu_B": 2, "new_bonds_angstrom": {"N160–H252": 1.02, "O198–H253": 0.99, "O222–H254": 1.03}}]}, "charge 0": {"r²SCAN": [{"eV_higher": 0.08, "net_spin_moment_mu_B": 1, "new_bonds_angstrom": {"C120–H254": 1.09, "C132–H253": 1.09, "N152–H252": 1.01}}, {"eV_higher": 0.92, "net_spin_moment_mu_B": 1, "new_bonds_angstrom": {"C120–H253": 1.08, "C132–H252": 1.08, "C142–H254": 1.08}}, {"eV_higher": 4.71, "net_spin_moment_mu_B": 1, "new_bonds_angstrom": {"N152–H252": 1.03, "N160–H253": 1.02, "O198–H254": 0.99}}, {"eV_higher": 6.35, "net_spin_moment_mu_B": 1, "new_bonds_angstrom": {"N150–H254": 1.03, "N160–H252": 1.02, "O198–H253": 0.99}}]}, "charge −1": {"r²SCAN": [{"eV_higher": 0.08, "net_spin_moment_mu_B": 0, "new_bonds_angstrom": {"C132–H253": 1.09, "C142–H254": 1.09, "N152–H252": 1.01}}, {"eV_higher": 0.12, "net_spin_moment_mu_B": 0, "new_bonds_angstrom": {"C120–H254": 1.09, "C142–H253": 1.1, "N152–H252": 1.01}}]}}, "charges_tried_and_not_held_with_the_passivant": {"r²SCAN": {"−2": "an electron lay in the stack's own empty states, wholly or in part", "−3": "an electron lay in the stack's own empty states, wholly or in part"}}, "run_times": ["r²SCAN relaxation in our DFT code, 76 runs (250 to 252 atoms): 35 to 345 s each on 16 vCPUs (AMD EPYC, Intel Xeon).", "search of the defect's forms with the learned potential PET-MAD, 6 runs (250 to 253 atoms): 454 to 857 s each on 16 vCPUs (AMD EPYC, Intel Xeon).", "r²SCAN single point with a search for lower states in our DFT code, 12 runs (250 to 252 atoms): 76 to 356 s each on 16 vCPUs (AMD EPYC).", "r²SCAN rough single points on the proposed forms in our DFT code, 19 runs (250 to 253 atoms): 26 to 105 s each on 16 vCPUs (AMD EPYC, AMD EPYC 9755, Intel Xeon, Intel Xeon 6975P-C).", "relaxations with a learned potential, and not DFT, 29 runs (250 to 253 atoms): 4 to 16 s each on one shared H100.", "HSE06 relaxation in our DFT code (251 atoms): 246 s on 16 vCPUs (AMD EPYC).", "HSE06 single point with a search for lower states in our DFT code, 10 runs (250 to 252 atoms): 25 to 73 s each on one H200.", "HSE06 relaxation in our DFT code, 11 runs (250 to 252 atoms): 13 to 23 s each on one H200.", "HSE06 relaxation in our DFT code, 10 runs (250 to 253 atoms): 12 to 21 s each on one H100.", "HISS single point with a search for lower states in our DFT code, 6 runs (250 to 251 atoms): 42 to 102 s each on one H200.", "HISS single point with a search for lower states in our DFT code, 6 runs (250 to 253 atoms): 41 to 53 s each on one H100.", "TASK single point with a search for lower states in our DFT code, 7 runs (250 to 251 atoms): 71 to 532 s each on 16 vCPUs (AMD EPYC, Intel Xeon).", "r²SCAN relaxation in our DFT code, 61 runs (253 atoms): 10 to 34 s each on one H100.", "r²SCAN single point with a search for lower states in our DFT code, 5 runs (253 atoms): 10 to 13 s each on one H100.", "HSE06 single point with a search for lower states in our DFT code, 5 runs (253 atoms): 27 to 31 s each on one H100.", "TASK single point with a search for lower states in our DFT code, 5 runs (253 atoms): 11 to 14 s each on one H100.", "r²SCAN displacements of hydrogen in our DFT code (253 atoms): 4,455 s on 16 vCPUs (Intel Xeon Platinum 8488C)."]}